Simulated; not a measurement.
{"formula": "Sc4SbSe2S", "space_group": "P2/m", "property": "Mössbauer parameters", "of": {"nucleus": "121Sb"}, "method": {"name": "r²SCAN", "program": "dft", "known_error": "In our tests its isomer shifts missed 16 measured ones by 0.5 mm/s on average, and its quadrupole couplings missed 83 measured ones of various elements, three of them Sb's, by 10% in the median."}, "notes": ["The parameters are for atoms at rest. Velocities are for the γ ray of 37.13 keV. The coupling is eQVzz, for the ground level's tabulated quadrupole moment Q of −543 mb (Stone, IAEA, INDC(NDS)-0833, 2021).", "The isomer shift is against InSb, from the density at the nucleus by a straight line that is fitted to the measured shifts of 16 sites. In our tests that line put InSb itself at +0.47 mm/s, and not at zero. How well it ranks similar crystals hasn't been tested.", "Spin–orbit coupling is left out, which can move the gradients at and beside Sb. In our tests it moved some heavy elements' by next to nothing, and Bi's in Bi₂Se₃ by over half."], "structure": {"cell": {"a": 6.759, "b": 3.879, "c": 6.789, "beta": 109.29}, "sites": [["Sc", "2m", 0.2365, 0, 0.7254], ["Sc", "2n", 0.2504, 0.5, 0.2725], ["Sb", "1a", 0, 0, 0], ["Se", "1e", 0.5, 0.5, 0], ["Se", "1g", 0.5, 0, 0.5], ["S", "1f", 0, 0.5, 0.5]], "relaxed_in": "r²SCAN", "starting_structure": "a calculated one from the Alexandria database"}, "values": {"sites": {"Sb": {"isomer_shift_mm_per_s": 1.57, "quadrupole_coupling_mm_per_s": -0.64, "Vzz_1e21_V_per_m2": 1.45, "asymmetry": 0.58, "Vzz_axis": "along b"}}}, "ground_state": {"method": "r²SCAN", "program": "dft", "energy_above_hull_meV_per_atom": 82, "magnetic_order": "none"}, "notes_on_the_results": {"notes": ["By Löwdin's projections, Sb's valence shell holds 1.56 s and 4.10 p electrons, of which the p orbital along the axis of Vzz holds 1.35 electrons, and the two across it 1.38 each on average. These counts move charge from anions to cations, so they compare only between sites with like neighbours, and to about 0.03 electron. In our tests an imbalance of under 0.2 electron followed the gradient poorly. In a few test crystals an s electron was worth about −19 mm/s of shift, and a p electron +1."]}, "run_times": {"this_property": ["r²SCAN single point with electric field gradients, 2 runs (8 atoms): 19 s (1,024 k-points) and 24 s (2,448 k-points) on 16 vCPUs (AMD EPYC).", "r²SCAN single point (8 atoms, 540 k-points): 14 s on 16 vCPUs (AMD EPYC).", "Together these used 15 vCPU-minutes."]}}